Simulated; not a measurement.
{"formula": "YFeBN", "space_group": "P4/nmm", "property": "magnetic ground state among collinear orders", "method": {"name": "r²SCAN", "program": "dft", "known_error": "On metals of V to Ni other than oxides and halides in our tests, it told rightly whether a magnet has a net moment or is an antiferromagnet in 82 of 96, made strong magnets' net moments 14% too large on average, and gave moments to 13 of 22 that have no magnetic order. Its competing phases and elements may have used any of our builds. Put on one zero, their energies agreed within 0.13 meV per atom in nine of ten, but about one magnetic run in fifty ended in another state."}, "notes": ["The moments are spins alone, and a site's is that within a sphere whose radius is about 0.4 of its atom's shortest bond.", "Plain r²SCAN's moments in the antiferromagnetic metals that we tested were about right where the measured ones are large, but 1 to 2 μB too high where those are about 2 μB or less. Plain r²SCAN also gives moments, small or large, to many metals that have no magnetic order."], "caution": "Some of these results are doubtful; see the notes after them.", "structure": {"origin_choice": 2, "cell": {"a": 3.445, "c": 7.796}, "sites": [["Y", "2c", 0.25, 0.25, 0.334], ["Fe", "2a", 0.75, 0.25, 0], ["B", "2c", 0.25, 0.25, 0.8277], ["N", "2c", 0.25, 0.25, 0.6396]], "relaxed_in": "r²SCAN", "starting_structure": "a calculated one from the Alexandria database"}, "values": {"magnetic_order": "antiferromagnetic", "kind_of_order_is_decided_in_this_method": true, "net_moment_μB_per_formula_unit": 0.0, "site_moments_μB": {"Y": [0.04, -0.04], "Fe": [1.94, -1.94], "B": [0.05, -0.05]}, "list_of_orders": [{"order": "the ground state's order (spins opposed in none of the Fe–Fe pairs at 2.43 Å and all at 7.81 Å)", "energy_meV_per_magnetic_atom": -7.3}, {"order": "spins opposed in none of the Fe–Fe pairs at 2.43 Å and half at 7.81 Å", "energy_meV_per_magnetic_atom": -4.5}, {"order": "parallel spins", "energy_meV_per_magnetic_atom": 0}, {"order": "spins opposed in 1/4 of the Fe–Fe pairs at 2.43 Å and none at 7.81 Å", "energy_meV_per_magnetic_atom": 59}, {"order": "spins opposed in all of the Fe–Fe pairs at 2.43 Å and none at 7.81 Å (1.5 μB on Fe)", "energy_meV_per_magnetic_atom": 311}]}, "ground_state": {"method": "r²SCAN", "program": "dft", "energy_above_hull_meV_per_atom": 41}, "notes_on_the_results": {"notes": ["By their coarse meshes of k-points, the list's energies can be several meV off.", "Spins are parallel out to 7.70 Å, and opposed in all of the Fe–Fe pairs at 7.80 Å and in all at 8.17 Å. The spins form alternating (001) layers, 7.8 Å apart.", "This is the lowest state found from 18 collinear starts. The list's distances and energies, per Fe, are from rougher runs with fewer k-points, on the structure relaxed from parallel spins. With the two compared states relaxed and with the full k-points, this state lies 6.0 meV per Fe below parallel spins. The list leaves out further states, from +60 up."]}}